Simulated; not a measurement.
{"series": "on Si₀.₅Ge₀.₅(100)-(2×1), with one H on each dimer atom: a precursor of Si binds at Si–H and loses NMe₂ as HNMe₂", "what_changes": "the rest of the precursor", "about": "These values are gathered from the members' own records, and the series may have further members that aren't given here. A pair of members is compared in the methods that have both. The methods disagree on it if two put it in opposite orders, each by more than any stated margin, and it's otherwise too close to tell if one is within that margin. Signs are counted likewise. A percentage is null where the mean size is within the margin. Agreement between methods doesn't show that they're right.", "quantities": [{"quantity": "the barrier from the lowest earlier minimum on the surface to the saddle, in eV", "methods_and_checks": [{"for": ["SiH(NMe₂)₃"], "about": "Plane-wave PAW DFT on slabs in the DFT code, with no zero-point terms. A learned potential proposed the structures, r²SCAN+rVV10 converged them, and any other method is a single point on those. This sort of step hasn't been checked against measurements. Where 17 of our saddles' energies from the gas were set against experiments, mostly for small molecules on silicon and metals, r²SCAN+rVV10 was off by 0.38 eV on average (70% of their mean size), and too low in 16. On the same structures the error was 0.30 eV (55%) in rev-vdW-DF2, 0.28 eV (51%) in RPBE. RPBE has no dispersion term, so can put a state that dispersion binds, as it does a large adsorbed molecule, far too high. The methods' agreement is therefore also counted without it."}, {"for": ["SiMe₃(NMe₂)"], "about": "Plane-wave PAW DFT on slabs in the DFT code, with no zero-point terms. A learned potential proposed the structures, r²SCAN+rVV10 converged them, and any other method is a single point on those. This sort of step hasn't been checked against measurements. Where 17 of our saddles' energies from the gas were set against experiments, mostly for small molecules on silicon and metals, r²SCAN+rVV10 was off by 0.38 eV on average (70% of their mean size), and too low in 16. On the same structures the error was 0.30 eV (55%) in rev-vdW-DF2, 0.28 eV (51%) in RPBE. RPBE has no dispersion term, so can put a state that dispersion binds, as it does a large adsorbed molecule, far too high. The methods' agreement is therefore also counted without it. A value “on a cluster” is a hybrid's on the slab, corrected to the named method on a cluster that is cut from it, and so isn't independent of that hybrid's."}], "members": [{"member": "SiH(NMe₂)₃", "note": "Its own record lists a doubt.", "r²SCAN+rVV10": 1.14, "HSE06-D3(BJ)": 1.08, "rev-vdW-DF2": 1.1, "RPBE": 1.38, "ωB97M-V": 1.28}, {"member": "SiMe₃(NMe₂)", "r²SCAN+rVV10": 1.17, "CCSD(T) on a cluster": 1.23, "HSE06-D3(BJ)": 1.12, "rev-vdW-DF2": 1.13, "RPBE": 1.57, "ωB97M-V": 1.27}], "agreement": {"margin": 0.03, "all methods but RPBE and CCSD(T) on a cluster": {"on_each_member's_sign": {"agree": 2, "disagree": 0}, "on_each_pair's_order": {"agree": 0, "disagree": 0, "too_close_to_tell": 1}}, "all methods": {"on_each_member's_sign": {"agree": 2, "disagree": 0}, "on_each_pair's_order": {"agree": 0, "disagree": 0, "too_close_to_tell": 1}}, "HSE06-D3(BJ) against r²SCAN+rVV10": {"on_each_member's_sign": {"agree": 2, "disagree": 0}, "on_each_pair's_order": {"agree": 0, "disagree": 0, "too_close_to_tell": 1}, "mean_difference": -0.055, "mean_absolute_difference_as_percent_of_the_mean_size": 4.8, "mean_absolute_difference_in_changes_between_members_as_percent_of_their_mean_size": 33.3}, "rev-vdW-DF2 against r²SCAN+rVV10": {"on_each_member's_sign": {"agree": 2, "disagree": 0}, "on_each_pair's_order": {"agree": 0, "disagree": 0, "too_close_to_tell": 1}, "mean_difference": -0.04, "mean_absolute_difference_as_percent_of_the_mean_size": 3.5, "mean_absolute_difference_in_changes_between_members_as_percent_of_their_mean_size": 0.0}, "ωB97M-V against r²SCAN+rVV10": {"on_each_member's_sign": {"agree": 2, "disagree": 0}, "on_each_pair's_order": {"agree": 0, "disagree": 0, "too_close_to_tell": 1}, "mean_difference": 0.12, "mean_absolute_difference_as_percent_of_the_mean_size": 10.4, "mean_absolute_difference_in_changes_between_members_as_percent_of_their_mean_size": 133.3}, "RPBE against r²SCAN+rVV10": {"on_each_member's_sign": {"agree": 2, "disagree": 0}, "on_each_pair's_order": {"agree": 0, "disagree": 0, "too_close_to_tell": 1}, "mean_difference": 0.32, "mean_absolute_difference_as_percent_of_the_mean_size": 27.7, "mean_absolute_difference_in_changes_between_members_as_percent_of_their_mean_size": 533.3}}}, {"quantity": "the largest rise on the whole way from the reactants to the products, any desorption included, in eV", "methods_and_checks": [{"for": ["SiH(NMe₂)₃"], "about": "Plane-wave PAW DFT on slabs in the DFT code, with no zero-point terms. A learned potential proposed the structures, r²SCAN+rVV10 converged them, and any other method is a single point on those. This sort of step hasn't been checked against measurements. Where 17 of our saddles' energies from the gas were set against experiments, mostly for small molecules on silicon and metals, r²SCAN+rVV10 was off by 0.38 eV on average (70% of their mean size), and too low in 16. On the same structures the error was 0.30 eV (55%) in rev-vdW-DF2, 0.28 eV (51%) in RPBE. RPBE has no dispersion term, so can put a state that dispersion binds, as it does a large adsorbed molecule, far too high. The methods' agreement is therefore also counted without it."}, {"for": ["SiMe₃(NMe₂)"], "about": "Plane-wave PAW DFT on slabs in the DFT code, with no zero-point terms. A learned potential proposed the structures, r²SCAN+rVV10 converged them, and any other method is a single point on those. This sort of step hasn't been checked against measurements. Where 17 of our saddles' energies from the gas were set against experiments, mostly for small molecules on silicon and metals, r²SCAN+rVV10 was off by 0.38 eV on average (70% of their mean size), and too low in 16. On the same structures the error was 0.30 eV (55%) in rev-vdW-DF2, 0.28 eV (51%) in RPBE. RPBE has no dispersion term, so can put a state that dispersion binds, as it does a large adsorbed molecule, far too high. The methods' agreement is therefore also counted without it. A value “on a cluster” is a hybrid's on the slab, corrected to the named method on a cluster that is cut from it, and so isn't independent of that hybrid's."}], "members": [{"member": "SiH(NMe₂)₃", "note": "Its own record lists a doubt.", "r²SCAN+rVV10": 1.14, "HSE06-D3(BJ)": 1.08, "rev-vdW-DF2": 1.1, "RPBE": 1.8, "ωB97M-V": 1.28}, {"member": "SiMe₃(NMe₂)", "r²SCAN+rVV10": 1.17, "CCSD(T) on a cluster": 1.23, "HSE06-D3(BJ)": 1.12, "rev-vdW-DF2": 1.13, "RPBE": 1.92, "ωB97M-V": 1.27}], "agreement": {"margin": 0.03, "all methods but RPBE and CCSD(T) on a cluster": {"on_each_member's_sign": {"agree": 2, "disagree": 0}, "on_each_pair's_order": {"agree": 0, "disagree": 0, "too_close_to_tell": 1}}, "all methods": {"on_each_member's_sign": {"agree": 2, "disagree": 0}, "on_each_pair's_order": {"agree": 0, "disagree": 0, "too_close_to_tell": 1}}, "HSE06-D3(BJ) against r²SCAN+rVV10": {"on_each_member's_sign": {"agree": 2, "disagree": 0}, "on_each_pair's_order": {"agree": 0, "disagree": 0, "too_close_to_tell": 1}, "mean_difference": -0.055, "mean_absolute_difference_as_percent_of_the_mean_size": 4.8, "mean_absolute_difference_in_changes_between_members_as_percent_of_their_mean_size": 33.3}, "rev-vdW-DF2 against r²SCAN+rVV10": {"on_each_member's_sign": {"agree": 2, "disagree": 0}, "on_each_pair's_order": {"agree": 0, "disagree": 0, "too_close_to_tell": 1}, "mean_difference": -0.04, "mean_absolute_difference_as_percent_of_the_mean_size": 3.5, "mean_absolute_difference_in_changes_between_members_as_percent_of_their_mean_size": 0.0}, "ωB97M-V against r²SCAN+rVV10": {"on_each_member's_sign": {"agree": 2, "disagree": 0}, "on_each_pair's_order": {"agree": 0, "disagree": 0, "too_close_to_tell": 1}, "mean_difference": 0.12, "mean_absolute_difference_as_percent_of_the_mean_size": 10.4, "mean_absolute_difference_in_changes_between_members_as_percent_of_their_mean_size": 133.3}, "RPBE against r²SCAN+rVV10": {"on_each_member's_sign": {"agree": 2, "disagree": 0}, "on_each_pair's_order": {"agree": 0, "disagree": 0, "too_close_to_tell": 1}, "mean_difference": 0.705, "mean_absolute_difference_as_percent_of_the_mean_size": 61.0, "mean_absolute_difference_in_changes_between_members_as_percent_of_their_mean_size": 300.0}}}, {"quantity": "the saddle's energy from the gas, in eV", "methods_and_checks": [{"for": ["SiH(NMe₂)₃"], "about": "Plane-wave PAW DFT on slabs in the DFT code, with no zero-point terms. A learned potential proposed the structures, r²SCAN+rVV10 converged them, and any other method is a single point on those. This sort of step hasn't been checked against measurements. Where 17 of our saddles' energies from the gas were set against experiments, mostly for small molecules on silicon and metals, r²SCAN+rVV10 was off by 0.38 eV on average (70% of their mean size), and too low in 16. On the same structures the error was 0.30 eV (55%) in rev-vdW-DF2, 0.28 eV (51%) in RPBE. RPBE has no dispersion term, so can put a state that dispersion binds, as it does a large adsorbed molecule, far too high. The methods' agreement is therefore also counted without it."}, {"for": ["SiMe₃(NMe₂)"], "about": "Plane-wave PAW DFT on slabs in the DFT code, with no zero-point terms. A learned potential proposed the structures, r²SCAN+rVV10 converged them, and any other method is a single point on those. This sort of step hasn't been checked against measurements. Where 17 of our saddles' energies from the gas were set against experiments, mostly for small molecules on silicon and metals, r²SCAN+rVV10 was off by 0.38 eV on average (70% of their mean size), and too low in 16. On the same structures the error was 0.30 eV (55%) in rev-vdW-DF2, 0.28 eV (51%) in RPBE. RPBE has no dispersion term, so can put a state that dispersion binds, as it does a large adsorbed molecule, far too high. The methods' agreement is therefore also counted without it. A value “on a cluster” is a hybrid's on the slab, corrected to the named method on a cluster that is cut from it, and so isn't independent of that hybrid's."}], "members": [{"member": "SiH(NMe₂)₃", "note": "Its own record lists a doubt.", "r²SCAN+rVV10": 0.56, "HSE06-D3(BJ)": 0.36, "rev-vdW-DF2": 0.55, "RPBE": 1.8, "ωB97M-V": 0.57}, {"member": "SiMe₃(NMe₂)", "r²SCAN+rVV10": 0.73, "CCSD(T) on a cluster": 0.72, "HSE06-D3(BJ)": 0.55, "rev-vdW-DF2": 0.69, "RPBE": 1.92, "ωB97M-V": 0.74}], "agreement": {"margin": 0.03, "all methods but RPBE and CCSD(T) on a cluster": {"on_each_member's_sign": {"agree": 2, "disagree": 0}, "on_each_pair's_order": {"agree": 1, "disagree": 0}}, "all methods": {"on_each_member's_sign": {"agree": 2, "disagree": 0}, "on_each_pair's_order": {"agree": 1, "disagree": 0}}, "HSE06-D3(BJ) against r²SCAN+rVV10": {"on_each_member's_sign": {"agree": 2, "disagree": 0}, "on_each_pair's_order": {"agree": 1, "disagree": 0}, "mean_difference": -0.19, "mean_absolute_difference_as_percent_of_the_mean_size": 29.5, "mean_absolute_difference_in_changes_between_members_as_percent_of_their_mean_size": 11.8}, "rev-vdW-DF2 against r²SCAN+rVV10": {"on_each_member's_sign": {"agree": 2, "disagree": 0}, "on_each_pair's_order": {"agree": 1, "disagree": 0}, "mean_difference": -0.025, "mean_absolute_difference_as_percent_of_the_mean_size": 3.9, "mean_absolute_difference_in_changes_between_members_as_percent_of_their_mean_size": 17.6}, "ωB97M-V against r²SCAN+rVV10": {"on_each_member's_sign": {"agree": 2, "disagree": 0}, "on_each_pair's_order": {"agree": 1, "disagree": 0}, "mean_difference": 0.01, "mean_absolute_difference_as_percent_of_the_mean_size": 1.6, "mean_absolute_difference_in_changes_between_members_as_percent_of_their_mean_size": 0.0}, "RPBE against r²SCAN+rVV10": {"on_each_member's_sign": {"agree": 2, "disagree": 0}, "on_each_pair's_order": {"agree": 1, "disagree": 0}, "mean_difference": 1.21, "mean_absolute_difference_as_percent_of_the_mean_size": 188.4, "mean_absolute_difference_in_changes_between_members_as_percent_of_their_mean_size": 29.4}}}, {"quantity": "the adsorption energy, in eV", "methods_and_checks": [{"for": ["SiH(NMe₂)₃"], "about": "Plane-wave PAW DFT on slabs in the DFT code, with no zero-point terms. A learned potential proposed the structures, r²SCAN+rVV10 converged them, and any other method is a single point on those. This sort of step hasn't been checked against measurements. Where 17 of our saddles' energies from the gas were set against experiments, mostly for small molecules on silicon and metals, r²SCAN+rVV10 was off by 0.38 eV on average (70% of their mean size), and too low in 16. On the same structures the error was 0.30 eV (55%) in rev-vdW-DF2, 0.28 eV (51%) in RPBE. RPBE has no dispersion term, so can put a state that dispersion binds, as it does a large adsorbed molecule, far too high. The methods' agreement is therefore also counted without it."}, {"for": ["SiMe₃(NMe₂)"], "about": "Plane-wave PAW DFT on slabs in the DFT code, with no zero-point terms. A learned potential proposed the structures, r²SCAN+rVV10 converged them, and any other method is a single point on those. This sort of step hasn't been checked against measurements. Where 17 of our saddles' energies from the gas were set against experiments, mostly for small molecules on silicon and metals, r²SCAN+rVV10 was off by 0.38 eV on average (70% of their mean size), and too low in 16. On the same structures the error was 0.30 eV (55%) in rev-vdW-DF2, 0.28 eV (51%) in RPBE. RPBE has no dispersion term, so can put a state that dispersion binds, as it does a large adsorbed molecule, far too high. The methods' agreement is therefore also counted without it. A value “on a cluster” is a hybrid's on the slab, corrected to the named method on a cluster that is cut from it, and so isn't independent of that hybrid's."}], "members": [{"member": "SiH(NMe₂)₃", "note": "Its own record lists a doubt.", "r²SCAN+rVV10": -0.58, "HSE06-D3(BJ)": -0.71, "rev-vdW-DF2": -0.55, "RPBE": 0.42, "ωB97M-V": -0.71}, {"member": "SiMe₃(NMe₂)", "r²SCAN+rVV10": -0.45, "CCSD(T) on a cluster": -0.52, "HSE06-D3(BJ)": -0.57, "rev-vdW-DF2": -0.43, "RPBE": 0.35, "ωB97M-V": -0.53}], "agreement": {"margin": 0.03, "all methods but RPBE and CCSD(T) on a cluster": {"on_each_member's_sign": {"agree": 2, "disagree": 0}, "on_each_pair's_order": {"agree": 1, "disagree": 0}}, "all methods": {"on_each_member's_sign": {"agree": 0, "disagree": 2}, "on_each_pair's_order": {"agree": 0, "disagree": 1}}, "HSE06-D3(BJ) against r²SCAN+rVV10": {"on_each_member's_sign": {"agree": 2, "disagree": 0}, "on_each_pair's_order": {"agree": 1, "disagree": 0}, "mean_difference": -0.125, "mean_absolute_difference_as_percent_of_the_mean_size": 24.3, "mean_absolute_difference_in_changes_between_members_as_percent_of_their_mean_size": 7.7}, "rev-vdW-DF2 against r²SCAN+rVV10": {"on_each_member's_sign": {"agree": 2, "disagree": 0}, "on_each_pair's_order": {"agree": 1, "disagree": 0}, "mean_difference": 0.025, "mean_absolute_difference_as_percent_of_the_mean_size": 4.9, "mean_absolute_difference_in_changes_between_members_as_percent_of_their_mean_size": 7.7}, "ωB97M-V against r²SCAN+rVV10": {"on_each_member's_sign": {"agree": 2, "disagree": 0}, "on_each_pair's_order": {"agree": 1, "disagree": 0}, "mean_difference": -0.105, "mean_absolute_difference_as_percent_of_the_mean_size": 20.4, "mean_absolute_difference_in_changes_between_members_as_percent_of_their_mean_size": 38.5}, "RPBE against r²SCAN+rVV10": {"on_each_member's_sign": {"agree": 0, "disagree": 2}, "on_each_pair's_order": {"agree": 0, "disagree": 1}, "mean_difference": 0.9, "mean_absolute_difference_as_percent_of_the_mean_size": 174.8, "mean_absolute_difference_in_changes_between_members_as_percent_of_their_mean_size": 153.8}}}, {"quantity": "the reaction energy, in eV", "methods_and_checks": [{"for": ["SiH(NMe₂)₃"], "about": "Plane-wave PAW DFT on slabs in the DFT code, with no zero-point terms. A learned potential proposed the structures, r²SCAN+rVV10 converged them, and any other method is a single point on those. This sort of step hasn't been checked against measurements. Where 17 of our saddles' energies from the gas were set against experiments, mostly for small molecules on silicon and metals, r²SCAN+rVV10 was off by 0.38 eV on average (70% of their mean size), and too low in 16. On the same structures the error was 0.30 eV (55%) in rev-vdW-DF2, 0.28 eV (51%) in RPBE. RPBE has no dispersion term, so can put a state that dispersion binds, as it does a large adsorbed molecule, far too high. The methods' agreement is therefore also counted without it."}, {"for": ["SiMe₃(NMe₂)"], "about": "Plane-wave PAW DFT on slabs in the DFT code, with no zero-point terms. A learned potential proposed the structures, r²SCAN+rVV10 converged them, and any other method is a single point on those. This sort of step hasn't been checked against measurements. Where 17 of our saddles' energies from the gas were set against experiments, mostly for small molecules on silicon and metals, r²SCAN+rVV10 was off by 0.38 eV on average (70% of their mean size), and too low in 16. On the same structures the error was 0.30 eV (55%) in rev-vdW-DF2, 0.28 eV (51%) in RPBE. RPBE has no dispersion term, so can put a state that dispersion binds, as it does a large adsorbed molecule, far too high. The methods' agreement is therefore also counted without it. A value “on a cluster” is a hybrid's on the slab, corrected to the named method on a cluster that is cut from it, and so isn't independent of that hybrid's."}], "members": [{"member": "SiH(NMe₂)₃", "note": "Its own record lists a doubt.", "r²SCAN+rVV10": 0.12, "HSE06-D3(BJ)": -0.15, "rev-vdW-DF2": 0.08, "RPBE": 0.69, "ωB97M-V": 0.07}, {"member": "SiMe₃(NMe₂)", "r²SCAN+rVV10": 0.09, "CCSD(T) on a cluster": 0.05, "HSE06-D3(BJ)": -0.18, "rev-vdW-DF2": 0.04, "RPBE": 0.33, "ωB97M-V": 0.1}], "agreement": {"margin": 0.03, "all methods but RPBE and CCSD(T) on a cluster": {"on_each_member's_sign": {"agree": 0, "disagree": 2}, "on_each_pair's_order": {"agree": 0, "disagree": 0, "too_close_to_tell": 1}}, "all methods": {"on_each_member's_sign": {"agree": 0, "disagree": 2}, "on_each_pair's_order": {"agree": 0, "disagree": 0, "too_close_to_tell": 1}}, "HSE06-D3(BJ) against r²SCAN+rVV10": {"on_each_member's_sign": {"agree": 0, "disagree": 2}, "on_each_pair's_order": {"agree": 0, "disagree": 0, "too_close_to_tell": 1}, "mean_difference": -0.27, "mean_absolute_difference_as_percent_of_the_mean_size": 257.1, "mean_absolute_difference_in_changes_between_members_as_percent_of_their_mean_size": null}, "rev-vdW-DF2 against r²SCAN+rVV10": {"on_each_member's_sign": {"agree": 2, "disagree": 0}, "on_each_pair's_order": {"agree": 0, "disagree": 0, "too_close_to_tell": 1}, "mean_difference": -0.045, "mean_absolute_difference_as_percent_of_the_mean_size": 42.9, "mean_absolute_difference_in_changes_between_members_as_percent_of_their_mean_size": null}, "ωB97M-V against r²SCAN+rVV10": {"on_each_member's_sign": {"agree": 2, "disagree": 0}, "on_each_pair's_order": {"agree": 0, "disagree": 0, "too_close_to_tell": 1}, "mean_difference": -0.02, "mean_absolute_difference_as_percent_of_the_mean_size": 28.6, "mean_absolute_difference_in_changes_between_members_as_percent_of_their_mean_size": null}, "RPBE against r²SCAN+rVV10": {"on_each_member's_sign": {"agree": 2, "disagree": 0}, "on_each_pair's_order": {"agree": 0, "disagree": 0, "too_close_to_tell": 1}, "mean_difference": 0.405, "mean_absolute_difference_as_percent_of_the_mean_size": 385.7, "mean_absolute_difference_in_changes_between_members_as_percent_of_their_mean_size": null}}}]}